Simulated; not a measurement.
{"formula": "Mg14MnSb", "space_group": "P-6m2", "property": "Bader charges", "method": {"name": "r²SCAN, with Bader's analysis of the density", "program": "our DFT code", "known_error": "In our tests on over 100 crystals, our DFT code's and VASP's mean charges of an element differed by 0.01 e in the median, and by about 0.3 e at most, in perchlorates, where our DFT code's match a calculation with all the electrons."}, "notes": ["A Bader charge is not an oxidation state: in a salt it's usually smaller, and in an alloy it also counts how the atoms share the space.", "Our own script averages the atoms' charges, and gives any maximum of the density on a bond between two like atoms of a non-metal or metalloid to those atoms.", "Electrons between the atoms, as in an electride, count as an atom's unless the density has a maximum there.", "The values leave out spin–orbit coupling.", "The remaining notes are on the crystal's structure and ground state.", "r²SCAN can give a metal moments that are too large, or that the real one lacks, and can choose the wrong order."], "caution": "Some of these results are doubtful; see the notes after them.", "values": {"mean_charges_e": {"Mg": null, "Mn": -3.78, "Sb": -2.69}, "mean_basin_volumes_Å3": {"Mg": 13.4, "Mn": 56.7, "Sb": 50.3}, "electrons_outside_the_atoms_per_formula_unit": null}, "structure": {"cell": {"a": 6.311, "c": 10.209}, "sites": [["Mg", "2g", 0, 0, 0.2489], ["Mg", "3j", 0.8329, 0.1671, 0], ["Mg", "3k", 0.8338, 0.1662, 0.5], ["Mg", "6n", 0.4986, 0.5014, 0.2439], ["Mn", "1c", "1/3", "2/3", 0], ["Sb", "1d", "1/3", "2/3", 0.5]], "relaxed_in": "r²SCAN", "starting_structure": "a calculated one from the Alexandria database"}, "ground_state": {"method": "r²SCAN", "program": "our DFT code", "energy_above_hull_meV_per_atom": 69, "magnetic_order": "antiferromagnetic"}, "notes_on_the_results": {"notes": ["The density has maxima away from the nuclei, whose 5.76 electrons per formula unit belong to no atom.", "Some are so faint that a small change of the density could remove them. Mg has +0.87 e with them and about +0.52 without, so its charge is not settled.", "The basins leave out 16% of the cell, where the density is under 0.001 electrons per bohr³ or belongs to no atom."]}, "run_times": {"this_property": ["Our DFT code, r²SCAN single point with Bader charges (32 atoms, 484 k-points, spin-polarised): 3.5 min on 16 vCPUs (Intel Xeon)."]}}